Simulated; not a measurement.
{"film": "amorphous Ga–Zn oxide (Ga:Zn = 5:1)", "defect": "one added H", "method": "Plane-wave PAW DFT in VASP 6.6.1, with the potentials In_d, Ga_d_GW, Zn, O and H, at 450 eV, in a periodic amorphous cell of about 72 metal atoms, made self-consistent at the one k-point (¼, ¼, ¼). Each run begins with a rough one in PBEsol, which in a charged cell gives a BRMIX warning, as it starts from neutral atoms. Every run is a single point at a structure that r²SCAN relaxed in our DFT code, in a cell that a learned potential had quenched. A defect's structure is a minimum from a search about one site. It needn't be the lowest there, nor its charge the stable one. The cell has one defect for about 100 O, and a uniform background cancels any charge. Its O are matched to the perfect film's by the least movement, which also names any vacant site, and a distance from the defect is from the nearest of that site and its H. r²SCAN and LAK are meta-GGAs, and HSE06 is a screened hybrid. A shift is a core electron's binding energy, as XPS sees it, less its element's mean in the perfect cell. An initial-state shift has no hole, and is that of the depth of r²SCAN's 1s level, for the metals too. A shift with the hole comes from the cost in total energy of taking an electron from one atom's O 1s, In 3d, Ga 2p or Zn 2p shell and out of the cell, while the valence electrons relax, without spin, and the atoms and the other core electrons are held. That cost less the 1s level's depth is set against its mean over eight O, or two atoms of that metal, drawn at random from the perfect cell, and the difference is added to the initial-state shift. A defect's cell is aligned with the perfect one on the levels of the half of the atoms that lie furthest from the defect. The atoms described are any hydroxyl's O, the nearest metal to any H on metal and, where electrons are trapped, the nearby metal or pair of metals whose spheres gain most s electrons in r²SCAN. Beside an H, those must also match the metals that hold the electrons in our DFT code. If that leaves no O or no metal, the most changed one is added, which is that within 4 Å whose 1s level the defect moves most, up or down. In, Ga and Zn count as bonded to O within 2.65, 2.35 and 2.5 Å, and to H within 2.45, 2.2 and 2.25, and H to O within 1.3.", "film's_making": "The film is modelled by 8 cubic, periodic and stoichiometric cells of 174 atoms, with no surface and no hydrogen of their own. A learned potential cooled each from a melt, at 10 K/ps from 1,900 to 700 K, at no pressure. r²SCAN relaxed the cells to zero pressure, though a cube keeps a shear stress of about 1 GPa, and aged them: it put a vacancy (neutral, and +2) or a proton at each O, or a hydride beside each metal atom, relaxed, undid that and relaxed again, and kept any form that was over 0.04 eV lower with no O–O or metal–metal bond. A wider search can still find lower ones. A sputtered or ALD film isn't made so, and its structure may differ.", "known_errors": "An initial-state shift can have the wrong sign beside a defect: in our first 450 or so defects, r²SCAN's hole added 0.4 to 1.0 eV at a hydroxyl, and took 0.3 to 1.0 eV from a metal with trapped electrons, 0.2 ± 0.1 from a hydride's metal and 0.1 ± 0.2 from an O beside a vacancy. Beside a charged defect that was alone, with no free carriers, the shifts would be roughly 0.2 eV higher for each positive charge and lower for each negative one, which can be 100% of them, and that isn't added. The few drawn atoms leave the zero of the shifts with a hole unsure by about 0.04 eV, or 8% of a shift of 0.5 eV. In five defects' cells, a cutoff of 600 eV or four k-points moved r²SCAN's shifts by at most 0.01 eV, or 2% of their mean size. Between gases, such shifts were within about 5% of those of PySCF with all electrons, though each metal had only two or three gases. No larger cell was tried, and no second code has repeated a film.", "lab_check": "Against hydroxyls' measured O 1s shifts in eight crystalline hydroxides and oxyhydroxides, r²SCAN's were 14% (0.16 eV) off on average, mostly too small, which passes our bar of 25%. LAK's and HSE06's were 12% off. In amorphous InGaZnO₄, ZnGa₂O₄ and ZnAl₂O₄, seven separations of O 1s from a metal's line, less the same in that metal's own oxide, were 92% (0.23 eV) off in r²SCAN, which misses that bar, though the sources themselves scatter by 0.1 to 0.3 eV. The shifts of metal–metal bonds in GaSe and InSe had the right sign and were 33% too small, but are too few for a test. No shift at a vacancy or a hydride was checked.", "series": "XPS shifts: added H atoms in amorphous Ga–Zn oxide (Ga:Zn = 5:1)", "cell": {"name": "cell 1, site 151", "atoms_with_no_defect": "Ga60 Zn12 O102", "side_Å": 12.77, "film's_density_g/cm³": 5.2}, "charge": "+1", "hydrogen_is": "a hydroxyl", "atoms_within_4_Å_of_the_defect_or_described_below,_by_their_numbers_in_this_cell,_xyz_in_Å": "H 174: 0.00 0.00 0.00; O 168: -0.37 0.44 0.82; O 141: 0.82 -0.46 -1.31; Zn 62: 0.56 1.34 -1.96; Ga 4: -1.50 -0.50 2.02; Ga 35: -1.23 2.12 0.82; Zn 63: 1.74 -1.72 1.41; O 157: 0.05 2.77 -0.65; Zn 66: 2.71 -0.10 -0.85; O 167: 0.20 -1.44 2.63; O 129: -0.90 -2.56 -1.40; O 121: -2.56 -1.54 0.90; Ga 3: 0.39 -1.58 -2.70; O 151: -1.31 1.28 -2.61; O 119: 3.00 -0.33 1.05; O 150: 2.41 1.86 -1.37; O 89: -2.46 1.11 2.10; Ga 54: -2.61 -2.17 -0.82; O 155: -2.52 2.38 -0.51; O 100: 2.04 2.37 1.59; O 117: 1.99 -2.99 0.00; Ga 32: 1.75 3.21 -0.01; Ga 19: 0.53 -3.62 -0.90; O 85: -0.51 3.12 2.19; Ga 48: -3.12 1.03 -2.05; O 158: -3.42 -0.80 -1.77; Ga 6: 0.94 2.27 3.12", "atoms": [{"line": "O 1s of atom 168", "is": "a hydroxyl's O", "neighbours_(and_how_many_O_each_metal_has)": "Ga at 1.89 Å (5 O), Ga at 1.90 Å (5 O); H at 1.004 Å", "from_the_defect_Å": 1.0, "in_the_perfect_film": "Ga at 1.85 Å (5 O), Ga at 1.86 Å (5 O), Zn at 1.99 Å (4 O)", "moved_from_there_Å": 0.15, "initial-state_shift_in_r²SCAN_eV": 0.21, "of_which_the_change_from_the_perfect_film_eV": 1.11, "shift_with_the_hole_eV": {"r²SCAN": 0.77, "LAK": 0.86, "HSE06": 0.75}}, {"line": "Zn 2p of atom 63", "is": "the most changed metal within 4 Å", "neighbours": "O at 1.90, 1.91 and 1.99 Å; nearest metal Zn at 2.94 Å", "from_the_defect_Å": 2.82, "in_the_perfect_film": "O at 1.93, 1.95, 2.04 and 2.32 Å; nearest metal Zn at 2.81 Å", "moved_from_there_Å": 0.63, "initial-state_shift_in_r²SCAN_eV": 0.67, "of_which_the_change_from_the_perfect_film_eV": 0.55, "shift_with_the_hole_eV": {"r²SCAN": 0.62, "LAK": 0.63, "HSE06": 0.68}}], "other_atoms_within_4_Å": {"columns": "the atom (and its neighbours), its distance from the defect in Å, its initial-state shift in r²SCAN, and the change in that from the perfect film, in eV", "rows": ["O 141 (GaZn2, was GaZn3) 1.61 -0.38 0.08", "Zn 62 (4 O) 2.44 0.25 0.55", "Ga 4 (5 O) 2.57 0.08 0.32", "Ga 35 (5 O) 2.59 -0.12 0.26", "O 157 (Ga2Zn2) 2.84 -0.28 0.25", "Zn 66 (4 O) 2.84 -0.28 0.21", "O 167 (Ga2Zn2) 3.01 0.61 0.16", "O 129 (Ga3) 3.05 -0.08 0.16", "O 121 (Ga2Zn) 3.12 -0.36 0.10", "Ga 3 (5 O) 3.15 0.12 0.02", "O 151 (Ga2Zn2) 3.19 0.08 -0.01", "O 119 (GaZn2) 3.20 -0.38 0.23", "O 150 (Ga2Zn2, was Ga2Zn) 3.34 0.16 0.49", "O 89 (Ga3) 3.42 -0.35 0.12", "Ga 54 (4 O) 3.49 -0.34 0.04", "O 155 (Ga3Zn) 3.50 0.28 0.18", "O 100 (Ga3) 3.50 -0.39 0.04", "O 117 (GaZn2) 3.59 -0.16 0.35", "Ga 32 (5 O) 3.66 -0.09 0.23", "Ga 19 (4 O) 3.77 0.24 0.16", "O 85 (Ga3) 3.85 -0.28 0.02", "Ga 48 (5 O) 3.87 0.21 0.02", "O 158 (Ga3) 3.94 0.02 0.03", "Ga 6 (5 O) 3.97 -0.01 -0.02"]}, "initial-state_shifts_in_r²SCAN_of_the_cell's_101_O_other_than_a_hydroxyl's": {"mean_change_from_the_perfect_film_of_the_14_within_4_Å_eV": 0.16, "greatest_eV": {"here": 0.95, "at_the_same_sites_in_the_perfect_film": 0.94}, "number_over_+0.8_eV": {"here": 4, "at_the_same_sites_in_the_perfect_film": 3}}, "rough_addition_to_the_shifts_beside_the_defect_if_it_were_alone,_with_no_background_or_free_carriers,_as_a_point_charge_in_the_film's_calculated_static_permittivity_eV": 0.24, "mean_seconds_for_one_hole_on_16_vCPUs,_with_the_last_two_starting_from_r²SCAN's_orbitals": {"the start in PBEsol": 169, "r²SCAN": 250, "LAK": 237, "HSE06": 2280}, "run_times": ["r²SCAN ground state, with core levels and field gradients, in VASP, 2 runs (174 to 175 atoms): 363 to 551 s each on 16 vCPUs (AMD EPYC, Intel Xeon).", "single points with a core hole in r²SCAN, then LAK, then HSE06, in VASP, 2 runs (175 atoms): 2,874 to 3,001 s each on 16 vCPUs (AMD EPYC, Intel Xeon).", "LAK ground state, with core levels and field gradients, in VASP (175 atoms): 858 s on 16 vCPUs (AMD EPYC).", "HSE06 ground state, with core levels and field gradients, in VASP (175 atoms): 3,930 s on 16 vCPUs (AMD EPYC)."]}